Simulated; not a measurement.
{"series": "Guests put into the same voids of amorphous Ru₇₂B₂₈, in which only the guest changes", "guest": "Ta", "host": "amorphous Ru₇₂B₂₈", "what": "One extra Ta atom, put in turn into each cell's roomiest void and the roomiest that lies 4.5 Å or more from that, and the lowest way that was found out of the place in which it comes to rest. That can be the site of a host atom, which it has pushed away. These are single hops, often uphill or with neighbours moving too, and not a path across the film.", "method": "Plane-wave PAW DFT in our DFT code, in neutral cells at the host's own lattice, with a Gaussian smearing of 0.1 eV and no vibrational terms. r²SCAN relaxed the atoms to about 0.025 eV/Å, and ran climbing-image elastic bands to 0.06, at the one k-point (¼, ¼, ¼) and without the program's default test that a top has only one unstable direction. Its energies are single points with a search for lower electronic states, on a shifted 2×2×2 mesh, with a smooth cutoff centred on 510 eV, and are extrapolated to no smearing. PBEsol and RPBE have the same structures, scaled to the host's volume in that functional, with no relaxation or search of their own, so a very low barrier can come out negative. They start from r²SCAN's state, or for a foreign guest from V to Ni afresh, with a moment on it.", "search": "The learned potential PET-MAD-S 1.6 let the guest fall, up to six times, to any lower state that it found within 2 Å or behind a barrier under 0.3 eV. It then pulled it in up to 16 directions until it rested in a well 2 Å or more away, and relaxed up to six of those paths. r²SCAN ran up to four of the lowest. From r²SCAN's start, another learned potential then made bands to up to 32 points around the guest, and r²SCAN ran up to three of the lowest. Where r²SCAN met a lower start, both searches proposed again from there, for up to six rounds in all. r²SCAN's lowest band from the last start that moves the guest 1.8 Å or more is given, with any that ends in a well preferred. In 1 of the voids a like guest's result pointed to a much lower path or site, so its path, or its whole structure with this guest in its place, was tried too, with more rounds from any lower start. ", "definitions": "The solution energy is the cell's with the guest, less the host's and that of an atom of the guest's element. Where the host relaxed to a lower state once the guest was taken out, that state is the reference (host_settled_by_eV). The barrier is the path's top over its start, and the top over the element is the sum of those two. Any settling of the glass along the path counts in its top and end. An element's reference is its crystal, relaxed in each functional: body-centred cubic Ta. A rate is (kT/h) exp(−barrier/kT), with that prefactor assumed, for a guest that is already at the start. It ignores the hop back, and so is no rate of diffusion. Neighbours lie within 0.45 Å of the sum of the two covalent radii. Charges and volumes are Bader's, and are null where the program warned of unstable basins at or beside the guest, and for Be, whose charges proved erratic. Moments are Hirshfeld's, and in a host that is otherwise no magnet a small one on the cell alone may be an artefact. atoms_near lists those within 3.6 Å of the guest, by their x, y and z from it in Å. band is at the one k-point, and gives each image's distance of the guest from its start in Å, and its energy in eV. Of the other bands, an unfinished one was usually stopped as too high, so its top is no saddle, and one to no well ends under 0.05 eV below its top. band's_warnings are the program's own codes. estimated_change_at_a_relaxed_volume_eV comes from the pressures and the bulk modulus, and isn't included in any value.", "lab_check": "This missed its check. In 16 scored cases in Pd–Cu–Si and Fe–Ni–B glasses, the main method's mean barrier was on average 58% from the measured activation energy of diffusion (as tabulated by Faupel et al., Rev. Mod. Phys., 2003), and too low in all, where our mark was 25%. So these single hops' barriers and rates shouldn't be taken for those of long-range diffusion. Changes between guests in one glass were off by a mean of 0.84 eV, or 95% of their measured size, and 29 of the 45 over 0.3 eV had the right sign. No solution energy was checked.", "known_errors": "Sites differ, so in nitrides and carbides a case's mean solution energy has a standard error of about 0.24 eV (34% of its typical size), and its mean barrier one of 0.23 eV (18%). In other hosts those are 0.16 eV (26%) and 0.18 eV (16%). A missed path leaves a barrier too high, and a missed site leaves a solution energy too high and usually its barrier too low. A settling of the glass that no run exposed counts as binding, and leaves a solution energy too low. The later rounds of the search lowered the first round's top by over 0.1 eV in 161 of 791 voids. In 5% of hops the motion across the top is chiefly the host's, so the barrier of the guest's own step may differ. In 15 cases, a search twice as hard from another seed moved 90 solution energies by a mean of 0.24 eV (31% of their mean size): 22 down and 14 up by over 0.1 eV, and at worst by 2.0. It moved 88 barriers by a mean of 0.29 eV (22% of their mean size): 22 down and 24 up by over 0.1 eV, and at worst by 2.5. It moved those 15 cases' mean barriers by a mean of 0.16 eV (12% of their mean size). Going from the one k-point to the mesh moved 1309 barriers of voids and vacancies by a mean of 0.05 eV (5% of their mean size), and a 3×3×3 mesh then moved 16 voids' barriers by a mean of 0.02 eV (1% of their mean size). VASP's r²SCAN, on the same structures, differed from 23 barriers by a mean of 0.005 eV (0.5% of their mean size). The test of a top's order left 13 voids' barriers unchanged, 12 of them in metallic glasses. Three more, in trial cells of nitrides, gave no comparison, as the repeat found a lower start. No larger cell was tried.", "the_host": {"cells": "3 periodic cells with no surface, chosen from four or five for a low energy and no strong Bragg peak, though so small a cell can be partly ordered or demixed. Learned potentials quenched them from the melt (NEP89, under 1 GPa, at about 10, 40 and 600 K/ps). The learned PET-MAD-S 1.6 annealed each briefly and kept whichever of 270 or more local disturbances, swaps of unlike atoms among them, lowered it, and r²SCAN relaxed it to about zero stress. Such a glass can still settle further, and a deposited film can be more porous, less pure or crystalline.", "atoms_in_a_cell": {"B": 30, "Ru": 78}, "in_r²SCAN_without_spin": {"density_g_cm3": 10.73, "one_cell's_rough_bulk_modulus_GPa": 310, "states_at_the_Fermi_level_per_eV_and_atom": 0.76, "mean_Bader_charges_e": {"B": -0.12, "Ru": 0.05}}}, "over_the_voids": {"solution_energy_eV": {"count": 6, "mean": {"r²SCAN": -0.55, "PBEsol": -0.37, "RPBE": -0.46}, "r²SCAN's_range": [-1.03, 0.02], "r²SCAN's_standard_error": 0.15, "methods'_agreement_beyond_0.05_eV": {"on_each_member's_sign": {"agree": 5, "disagree": 0, "too_close_to_tell": 1}, "on_each_pair's_order": {"agree": 13, "disagree": 0, "too_close_to_tell": 2}}}, "barrier_eV": {"count": 6, "mean": {"r²SCAN": 2.17, "PBEsol": 2.3, "RPBE": 2.07}, "r²SCAN's_range": [0.45, 4.14], "r²SCAN's_standard_error": 0.5, "methods'_agreement_beyond_0.05_eV": {"on_each_member's_sign": {"agree": 6, "disagree": 0}, "on_each_pair's_order": {"agree": 14, "disagree": 0, "too_close_to_tell": 1}}}, "top_over_the_element_eV": {"count": 6, "mean": {"r²SCAN": 1.62, "PBEsol": 1.92, "RPBE": 1.6}, "r²SCAN's_range": [-0.42, 3.71], "r²SCAN's_standard_error": 0.58, "methods'_agreement_beyond_0.05_eV": {"on_each_member's_sign": {"agree": 6, "disagree": 0}, "on_each_pair's_order": {"agree": 15, "disagree": 0}}}}, "voids": [{"cell": 1, "took_the_site_of_a_host_atom": "Ru", "solution_energy_eV": {"r²SCAN": 0.02, "PBEsol": 0.21, "RPBE": 0.1}, "barrier_eV": {"r²SCAN": 1.93, "PBEsol": 1.98, "RPBE": 1.81}, "top_over_the_element_eV": {"r²SCAN": 1.95, "PBEsol": 2.19, "RPBE": 1.91}, "end_over_start_eV": {"r²SCAN": 1.69, "PBEsol": 1.79, "RPBE": 1.59}, "log10_of_the_hop's_rate_per_s": {"100 °C": {"r²SCAN": -13.1, "PBEsol": -13.8, "RPBE": -11.5, "spread": 2.3}, "400 °C": {"r²SCAN": -1.3, "PBEsol": -1.7, "RPBE": -0.4, "spread": 1.3}}, "in_r²SCAN": {"start's_distance_from_the_void_Å": 1.7, "at_the_start": {"neighbours": {"B": {"count": 2, "shortest_Å": 2.33, "mean_Å": 2.49}, "Ru": {"count": 12, "shortest_Å": 2.56, "mean_Å": 2.9}}, "charge_e": 1.45, "volume_Å³": 12.6, "moment_μB": 0.0}, "host_atoms_displaced_over_1_Å_at_the_start": {"B": 1, "Ru": 1}, "rise_in_the_cell's_pressure_on_insertion_GPa": 4.74, "estimated_change_at_a_relaxed_volume_eV": {"solution_energy": -0.28, "barrier": -0.07}, "at_the_top": {"neighbours": {"B": {"count": 2, "shortest_Å": 2.31, "mean_Å": 2.46}, "Ru": {"count": 12, "shortest_Å": 2.4, "mean_Å": 2.88}}, "volume_Å³": 12.1, "moment_μB": 0.0}, "moving_most_across_the_top": "B, 2.3 Å from the guest", "at_the_end": {"neighbours": {"B": {"count": 3, "shortest_Å": 2.32, "mean_Å": 2.41}, "Ru": {"count": 12, "shortest_Å": 2.44, "mean_Å": 2.9}}, "charge_e": 1.51, "volume_Å³": 11.7, "moment_μB": 0.0}, "jump_Å": 1.96, "neighbours_left_behind": 4, "other_atoms_that_moved_over_1_Å": ["Ru 1.9", "Ru 1.3"], "band": [[0.0, 0.0], [0.4, 0.14], [0.6, 0.5], [1.0, 1.2], [1.3, 0.96], [1.3, 1.08], [1.4, 1.1], [1.5, 1.28], [1.4, 1.58], [1.7, 1.89], [2.0, 1.56]], "other_bands'_tops_eV": ["2.00", "3.66 (unfinished)", "4.26 (unfinished)"], "moved_with_spin": false, "rise_in_the_cell's_pressure_from_start_to_top_GPa": 0.59}}, {"cell": 1, "solution_energy_eV": {"r²SCAN": -0.5, "PBEsol": -0.16, "RPBE": -0.35}, "barrier_eV": {"r²SCAN": 2.04, "PBEsol": 1.99, "RPBE": 1.88}, "top_over_the_element_eV": {"r²SCAN": 1.55, "PBEsol": 1.83, "RPBE": 1.53}, "end_over_start_eV": {"r²SCAN": 1.41, "PBEsol": 1.4, "RPBE": 1.27}, "log10_of_the_hop's_rate_per_s": {"100 °C": {"r²SCAN": -14.7, "PBEsol": -14.0, "RPBE": -12.4, "spread": 2.3}, "400 °C": {"r²SCAN": -2.1, "PBEsol": -1.8, "RPBE": -0.9, "spread": 1.2}}, "in_r²SCAN": {"start's_distance_from_the_void_Å": 1.2, "at_the_start": {"neighbours": {"B": {"count": 3, "shortest_Å": 2.53, "mean_Å": 2.65}, "Ru": {"count": 13, "shortest_Å": 2.58, "mean_Å": 2.91}}, "charge_e": 1.54, "volume_Å³": 12.3, "moment_μB": 0.0}, "host_atoms_displaced_over_1_Å_at_the_start": {"B": 2, "Ru": 3}, "rise_in_the_cell's_pressure_on_insertion_GPa": 5.14, "estimated_change_at_a_relaxed_volume_eV": {"solution_energy": -0.33, "barrier": -0.06}, "at_the_top": {"neighbours": {"B": {"count": 4, "shortest_Å": 2.5, "mean_Å": 2.62}, "Ru": {"count": 11, "shortest_Å": 2.54, "mean_Å": 2.9}}, "charge_e": 1.56, "volume_Å³": 12.5, "moment_μB": 0.0, "atoms_near": "B -1.07 2.22 0.39; Ru 1.56 -1.18 -1.62; Ru 0.21 0.50 2.48; B -1.51 -0.73 1.96; B -0.55 1.24 -2.26; Ru 1.04 2.40 0.61; Ru -1.24 -0.96 -2.19; Ru -1.67 -2.11 0.27; B -0.12 -2.47 -1.22; Ru -2.23 1.24 -1.14; Ru 1.26 -2.69 0.52; Ru 2.80 0.49 1.07; Ru 1.48 1.52 -2.30; B -2.94 -0.84 -1.04; Ru -3.19 0.13 1.00; Ru -0.18 -2.22 2.60; B 2.87 1.91 -0.50"}, "moving_most_across_the_top": "the guest", "at_the_end": {"neighbours": {"B": {"count": 4, "shortest_Å": 2.27, "mean_Å": 2.46}, "Ru": {"count": 12, "shortest_Å": 2.56, "mean_Å": 2.92}}, "charge_e": 1.55, "volume_Å³": 12.0, "moment_μB": 0.0}, "jump_Å": 2.69, "neighbours_left_behind": 10, "other_atoms_that_moved_over_1_Å": ["Ru 2.7", "Ru 2.2", "Ru 1.9", "Ru 1.6", "Ru 1.2", "Ru 1.2", "Ru 1.1", "Ru 1.1"], "band": [[0.0, 0.0], [0.1, 0.35], [0.4, 0.77], [1.2, 1.98], [1.6, 1.71], [1.5, 1.58], [1.5, 1.6], [1.9], [2.4, 1.87], [2.7, 1.65], [2.7, 1.36]], "other_bands'_tops_eV": ["3.10 (unfinished)"], "moved_with_spin": false, "rise_in_the_cell's_pressure_from_start_to_top_GPa": 0.47}}, {"cell": 2, "took_the_site_of_a_host_atom": "Ru", "doubts": ["Some of these results are doubtful; see the notes after them."], "solution_energy_eV": {"r²SCAN": -0.47, "PBEsol": -0.18, "RPBE": -0.41}, "end_over_start_eV": {"PBEsol": 2.83, "RPBE": 2.67}, "log10_of_the_hop's_rate_per_s": {"100 °C": {"r²SCAN": -24.7, "PBEsol": -24.5, "RPBE": -22.9, "spread": 1.8}, "400 °C": {"r²SCAN": -7.7, "PBEsol": -7.6, "RPBE": -6.7, "spread": 1.0}}, "in_r²SCAN": {"start's_distance_from_the_void_Å": 1.5, "at_the_start": {"neighbours": {"B": {"count": 3, "shortest_Å": 2.39, "mean_Å": 2.43}, "Ru": {"count": 12, "shortest_Å": 2.6, "mean_Å": 2.88}}, "charge_e": 1.54, "volume_Å³": 12.0, "moment_μB": 0.0, "atoms_near": "B 2.30 0.56 0.29; B -0.23 -1.69 1.75; B -0.63 1.55 -1.82; Ru -1.64 -1.50 -1.35; Ru -1.51 1.22 1.81; Ru 1.72 1.24 -1.63; Ru 0.60 -2.61 -0.06; Ru -2.53 0.96 -0.73; Ru -0.18 2.81 -0.10; Ru 1.82 -1.17 1.84; Ru -2.35 -1.21 1.15; Ru 1.45 1.53 2.04; Ru -0.13 -0.18 -2.96; Ru 2.87 -1.28 -0.76; Ru -0.11 -0.26 3.44; B -2.19 2.72 0.55"}, "host_atoms_displaced_over_1_Å_at_the_start": {"B": 3, "Ru": 3}, "rise_in_the_cell's_pressure_on_insertion_GPa": 5.24, "estimated_change_at_a_relaxed_volume_eV": {"solution_energy": -0.34, "barrier": -0.07}, "at_the_top": {"neighbours": {"B": {"count": 3, "shortest_Å": 2.45, "mean_Å": 2.52}, "Ru": {"count": 9, "shortest_Å": 2.44, "mean_Å": 2.65}}, "charge_e": 1.49, "volume_Å³": 11.6, "moment_μB": 0.0, "atoms_near": "Ru 1.81 0.99 1.29; B -1.68 0.83 1.57; B 1.25 -1.32 1.75; Ru -1.95 1.52 -0.61; B -1.19 -1.93 -1.22; Ru -2.30 -1.09 0.49; Ru 0.71 1.75 -1.78; Ru 0.75 -1.59 -1.98; Ru -0.01 -2.63 0.50; Ru 2.43 -1.20 -0.10; Ru -0.75 -0.80 2.61; Ru -1.28 0.07 -2.55; B -0.32 3.00 -0.19"}, "moving_most_across_the_top": "B, 4.3 Å from the guest", "at_the_end": {"neighbours": {"B": {"count": 3, "shortest_Å": 2.46, "mean_Å": 2.53}, "Ru": {"count": 10, "shortest_Å": 2.45, "mean_Å": 2.77}}, "charge_e": 1.51, "volume_Å³": 11.8, "moment_μB": 0.0}, "jump_Å": 2.36, "neighbours_left_behind": 7, "other_atoms_that_moved_over_1_Å": ["B 1.9", "B 1.8", "Ru 1.6", "Ru 1.4", "B 1.0"], "band": [[0.0, 0.0], [0.0, 0.34], [0.3, 1.07], [0.4, 1.1], [0.8, 1.32], [1.4, 1.91], [1.9, 1.8], [2.0, 2.05], [2.2, 2.62], [2.3, 2.72], [2.4, 2.62]], "other_bands'_tops_eV": ["3.02 (unfinished)", "3.16 (unfinished)", "3.30 (unfinished)", "4.27 (unfinished)"], "moved_with_spin": false, "rise_in_the_cell's_pressure_from_start_to_top_GPa": 0.48}, "notes_on_the_results": {"doubts": ["The motion across the top is chiefly that of other atoms, so the barrier of the hopping atom's own step may differ.", "The end lies under 0.05 eV below the top, on the band or in the single points, so the guest may fall straight back."]}}, {"cell": 2, "took_the_site_of_a_host_atom": "Ru", "solution_energy_eV": {"r²SCAN": -0.43, "PBEsol": -0.06, "RPBE": -0.27}, "barrier_eV": {"r²SCAN": 4.14, "PBEsol": 4.36, "RPBE": 4.01}, "top_over_the_element_eV": {"r²SCAN": 3.71, "PBEsol": 4.29, "RPBE": 3.74}, "end_over_start_eV": {"r²SCAN": 1.12, "PBEsol": 1.22, "RPBE": 1.12}, "log10_of_the_hop's_rate_per_s": {"100 °C": {"r²SCAN": -43.0, "PBEsol": -45.9, "RPBE": -41.3, "spread": 4.6}, "400 °C": {"r²SCAN": -17.8, "PBEsol": -19.5, "RPBE": -16.9, "spread": 2.6}}, "in_r²SCAN": {"start's_distance_from_the_void_Å": 2.6, "at_the_start": {"neighbours": {"B": {"count": 2, "shortest_Å": 2.45, "mean_Å": 2.49}, "Ru": {"count": 13, "shortest_Å": 2.55, "mean_Å": 3.01}}, "charge_e": 1.51, "volume_Å³": 12.8, "moment_μB": 0.0}, "host_atoms_displaced_over_1_Å_at_the_start": {"B": 7, "Ru": 4}, "rise_in_the_cell's_pressure_on_insertion_GPa": 5.2, "estimated_change_at_a_relaxed_volume_eV": {"solution_energy": -0.33, "barrier": -0.39}, "at_the_top": {"neighbours": {"B": {"count": 1, "shortest_Å": 2.56, "mean_Å": 2.56}, "Ru": {"count": 10, "shortest_Å": 2.36, "mean_Å": 2.77}}, "charge_e": 1.32, "volume_Å³": 12.9, "moment_μB": 0.0}, "moving_most_across_the_top": "the guest", "at_the_end": {"neighbours": {"B": {"count": 1, "shortest_Å": 2.73, "mean_Å": 2.73}, "Ru": {"count": 13, "shortest_Å": 2.54, "mean_Å": 2.82}}, "charge_e": 1.49, "volume_Å³": 12.3, "moment_μB": 0.0}, "jump_Å": 3.47, "neighbours_left_behind": 11, "other_atoms_that_moved_over_1_Å": ["Ru 2.2", "Ru 1.7", "B 1.2", "B 1.1", "Ru 1.0", "B 1.0"], "band": [[0.0, 0.0], [0.0, 0.02], [0.1, 0.1], [0.7, 1.04], [1.3, 3.16], [2.1, 4.2], [2.6, 3.65], [3.0, 2.96], [3.3, 2.13], [3.4, 1.68], [3.5, 1.34]], "moved_with_spin": false, "rise_in_the_cell's_pressure_from_start_to_top_GPa": 2.43}}, {"cell": 3, "solution_energy_eV": {"r²SCAN": -1.03, "PBEsol": -1.09, "RPBE": -0.98}, "barrier_eV": {"r²SCAN": 1.67, "PBEsol": 1.86, "RPBE": 1.56}, "top_over_the_element_eV": {"r²SCAN": 0.63, "PBEsol": 0.77, "RPBE": 0.58}, "end_over_start_eV": {"r²SCAN": 1.37, "PBEsol": 1.67, "RPBE": 1.32}, "log10_of_the_hop's_rate_per_s": {"100 °C": {"r²SCAN": -9.6, "PBEsol": -12.3, "RPBE": -8.2, "spread": 4.1}, "400 °C": {"r²SCAN": 0.7, "PBEsol": -0.8, "RPBE": 1.5, "spread": 2.3}}, "in_r²SCAN": {"start's_distance_from_the_void_Å": 0.8, "at_the_start": {"neighbours": {"B": {"count": 3, "shortest_Å": 2.53, "mean_Å": 2.57}, "Ru": {"count": 13, "shortest_Å": 2.47, "mean_Å": 2.9}}, "charge_e": 1.52, "volume_Å³": 11.8, "moment_μB": 0.0}, "host_atoms_displaced_over_1_Å_at_the_start": {"B": 2}, "rise_in_the_cell's_pressure_on_insertion_GPa": 3.51, "estimated_change_at_a_relaxed_volume_eV": {"solution_energy": -0.18, "barrier": -0.13}, "at_the_top": {"neighbours": {"B": {"count": 3, "shortest_Å": 2.28, "mean_Å": 2.33}, "Ru": {"count": 11, "shortest_Å": 2.46, "mean_Å": 2.82}}, "volume_Å³": 11.1, "moment_μB": 0.0, "atoms_near": "B -1.52 -1.60 0.56; B 1.05 2.05 0.06; B -0.71 2.27 0.36; Ru -0.45 -1.98 -1.38; Ru 1.85 -0.56 1.59; Ru 0.05 1.65 -1.91; Ru 1.98 -0.70 -1.43; Ru -2.34 0.40 0.93; Ru 0.45 1.52 2.22; Ru -2.06 0.13 -1.84; Ru -0.56 -0.94 2.63; Ru 0.21 -2.82 0.98; Ru 0.19 -0.56 -3.48; B 3.12 1.27 -1.19; Ru -2.46 2.49 -0.79; B 1.63 -2.78 -1.59"}, "moving_most_across_the_top": "the guest", "at_the_end": {"neighbours": {"B": {"count": 3, "shortest_Å": 2.36, "mean_Å": 2.44}, "Ru": {"count": 10, "shortest_Å": 2.47, "mean_Å": 2.79}}, "charge_e": 1.5, "volume_Å³": 11.7, "moment_μB": 0.0}, "jump_Å": 2.48, "neighbours_left_behind": 10, "other_atoms_that_moved_over_1_Å": ["Ru 1.8"], "band": [[0.0, 0.0], [0.0, 0.31], [0.3, 0.63], [1.0, 0.82], [0.8, 0.93], [0.9], [1.9, 0.4], [2.1, 0.24], [2.4, 0.59], [2.5, 0.97], [2.5, 1.26]], "band_ended_unconverged_with_forces_eV_Å": {"at_its_top": 0.006, "largest": 0.123}, "other_bands'_tops_eV": ["1.96 (unfinished)", "2.21 (unfinished)", "2.97 (unfinished)", "3.01 (unfinished)", "3.10 (unfinished)", "4.09 (unfinished)"], "moved_with_spin": false, "rise_in_the_cell's_pressure_from_start_to_top_GPa": 1.18}}, {"cell": 3, "took_the_site_of_a_host_atom": "Ru", "solution_energy_eV": {"r²SCAN": -0.87, "PBEsol": -0.96, "RPBE": -0.87}, "barrier_eV": {"r²SCAN": 0.45, "PBEsol": 0.83, "RPBE": 0.51}, "top_over_the_element_eV": {"r²SCAN": -0.42, "PBEsol": -0.13, "RPBE": -0.36}, "end_over_start_eV": {"r²SCAN": 0.01, "PBEsol": 0.37, "RPBE": 0.16}, "log10_of_the_hop's_rate_per_s": {"100 °C": {"r²SCAN": 6.9, "PBEsol": 1.6, "RPBE": 6.0, "spread": 5.3}, "400 °C": {"r²SCAN": 9.8, "PBEsol": 6.9, "RPBE": 9.3, "spread": 2.9}}, "in_r²SCAN": {"start's_distance_from_the_void_Å": 2.3, "at_the_start": {"neighbours": {"B": {"count": 3, "shortest_Å": 2.36, "mean_Å": 2.44}, "Ru": {"count": 12, "shortest_Å": 2.66, "mean_Å": 2.9}}, "charge_e": 1.57, "volume_Å³": 12.3, "moment_μB": 0.0}, "host_atoms_displaced_over_1_Å_at_the_start": {"B": 4, "Ru": 1}, "rise_in_the_cell's_pressure_on_insertion_GPa": 3.63, "estimated_change_at_a_relaxed_volume_eV": {"solution_energy": -0.19, "barrier": -0.16}, "at_the_top": {"neighbours": {"B": {"count": 2, "shortest_Å": 2.44, "mean_Å": 2.52}, "Ru": {"count": 11, "shortest_Å": 2.49, "mean_Å": 2.74}}, "charge_e": 1.48, "volume_Å³": 11.6, "moment_μB": 0.0}, "moving_most_across_the_top": "Ru, 2.5 Å from the guest", "at_the_end": {"neighbours": {"B": {"count": 2, "shortest_Å": 2.46, "mean_Å": 2.61}, "Ru": {"count": 11, "shortest_Å": 2.45, "mean_Å": 2.72}}, "charge_e": 1.47, "volume_Å³": 11.5, "moment_μB": 0.0}, "jump_Å": 2.11, "neighbours_left_behind": 7, "other_atoms_that_moved_over_1_Å": ["Ru 2.3", "B 1.5", "B 1.1"], "band": [[0.0, 0.0], [0.3, 0.1], [0.8, 0.09], [1.0, 0.0], [1.7], [2.1, 0.47], [2.1, 0.17]], "other_bands'_tops_eV": ["4.31 (unfinished)"], "moved_with_spin": false, "rise_in_the_cell's_pressure_from_start_to_top_GPa": 1.37}}], "run_times": ["a search for paths on the learned potential PET-MAD-S 1.6 (109 atoms): 7,269 s on 16 vCPUs (AMD EPYC).", "r²SCAN relaxations and elastic bands in our DFT code, for a guest in a void, 13 runs (109 atoms): 26 to 128 s each on one H100.", "searches for saddles and their ends with a learned potential, and not DFT, 7 runs (109 atoms): 73 to 145 s each on one shared H100.", "searches for lower electronic states, and single points in r²SCAN, PBEsol and RPBE, in our DFT code, 7 runs (108 to 109 atoms): 31 to 91 s each on one H100.", "a search for paths on the learned potential PET-MAD-S 1.6 (109 atoms): 1,364 s on 4 vCPUs (AMD EPYC).", "r²SCAN relaxation of an element's crystal in our DFT code (1 atoms): 11 s on 8 vCPUs (AMD EPYC).", "PBEsol relaxation of an element's crystal in our DFT code (1 atoms): 8 s on 8 vCPUs (AMD EPYC).", "RPBE relaxation of an element's crystal in our DFT code (1 atoms): 9 s on 8 vCPUs (AMD EPYC).", "searches for lower electronic states, and single points in r²SCAN, PBEsol and RPBE, in our DFT code, 2 runs (108 atoms): 33 to 41 s each on one H200."]}